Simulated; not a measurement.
{"reaction": "[Hg(NO₃)(H₂O)₅]⁺ ⇌ [Hg(NO₃)(OH)(H₂O)₃] + H₂O + H⁺", "what": "Loss of a proton from Hg(II) with 1 × nitrate, at a net charge of +1", "ligand": {"name": "nitrate", "as_a_neutral_molecule": "HNO₃", "SMILES_without_its_movable_protons,_and_with_its_donors_numbered": "[O-:1][N+]([O-:2])=[O:3]"}, "about": "An equilibrium in water at 25 °C and infinite dilution, of the sort that decides what wet etches, cleans and polishes dissolve and keep in solution. A complex here has one central atom, and is given in its lowest form found, with whatever number of bound waters that has. Ions and ligands are crossed to fill series, so many of these species would really precipitate, polymerise or react further, or form too slowly to be seen, and none of that is considered.", "series": ["Loss of a proton from M(II) with 1 × nitrate, at a net charge of +1", "Loss of a proton from Hg(II) with 1 × L, at a net charge of +1", "Loss of a proton from Hg(II) with n × nitrate, at a net charge of +2 − n", "Loss of a proton from Hg(II) with 1 × nitrate, at a net charge of q"], "method": {"solvent": "There are two models of the water, both inside a continuum. The fuller one gives each solute 12 explicit outer waters, beyond any that are bound to its centre. The other has no outer waters. The continuum has no hydrogen bonds, and hydrates small or highly charged ions too weakly, so without outer waters a reaction that neutralises charge is often too favourable by many powers of ten.", "structures": "The learned potential OrbMol-v2, with a cheap continuum and corrections from DFT, searched the number of bound waters, the donors, the protons' places, the shape and the conformation. The lowest forms were then relaxed in B3LYP-D4 by PySCF, in C-PCM water with SMD's radii, with def2-SVP on H to F, def2-TZVP on heavier atoms (less the main groups' f functions), and diffuse functions on N, chalcogens and halogens. They were ranked by their free energy in ωB97M-V, the main method, less 8 kJ/mol for each bound water, which is our estimate of its gain from outer waters. The lowest was given outer waters, as were any close second and any likely form with one or two more bound waters, which may last only among outer ones. The lowest of those was then taken, by that method and the potential's vibrations, or by DFT's own where those were in doubt. It's used in every method. The model with no outer waters uses the form from which that cluster was begun, which needn't be its own lowest. Except under its clusters, a species is described below as it is with no outer waters.", "outer_waters": "The learned potential searched about 250 arrangements of the outer waters on that form, and B3LYP-D4 relaxed the whole of the likeliest cluster in which the solute keeps its protons and ligands. Its vibrations are from one-sided differences of DFT's forces, less the potential's estimate of their anharmonic error. A solute X has the chemical potential of X(H₂O)₁₂, less that of (H₂O)₁₂ at a twelfth of the liquid's concentration. One minimum so stands for the liquid's many arrangements. Bound waters may come off as it relaxes, which leaves more than 12 outer ones, and those further ones are subtracted at water's own chemical potential. The solute's conformation isn't searched again among the waters, so it may keep an inner hydrogen bond that they would really open. A free ligand, or an ion with only water's ligands, usually has the mean of two or three independent searches. Any CCSD(T) value with outer waters is ωB97M-V's, plus what CCSD(T) changes in the reaction without them, in which each proton is for this counted as H₃O⁺ less H₂O. There is none if a species has another form among the waters.", "free_energies": "All methods share the terms for nuclear motion: a rigid rotor with B3LYP-D4's unscaled harmonic vibrations, from differences of its forces, with Grimme's free-rotor entropy for modes under about 100 cm⁻¹. Small imaginary wavenumbers, which waters' nearly free turns often give, count as real. The terms include the spin's multiplicity and the symmetry number, which for a complex and its clusters is that of its donors on the nearest ideal polyhedron, halved if it's chiral and its ligand isn't. A linear complex has the whole molecule's, if that is larger. Other forms, conformers and orbital degeneracy aren't counted. Solutes are at 1 mol/L, and water is the pure liquid.", "energies": "Final energies are single points by PySCF, in the def2-TZVPD basis with density fitting, in SMD's continuum of water at 25 °C, with SMD18's radii for Br and I and at least 2 Å for each metal. Elements past Kr have def2's scalar-relativistic core potentials, and there is no other relativity, no spin–orbit coupling and no counterpoise correction. The second continuum is C-PCM, with 1.2 times the van der Waals radii (1.32 Å for H, and at least 2.4 Å for metals) and no surface tensions. The values in a vacuum are on the same structures. There most ions with two or more negative charges don't bind their last electrons, which only the basis holds in. CCSD(T) is a composite estimate of its basis limit in a vacuum, with ωB97M-V's solvation energy added: Hartree–Fock in quadruple zeta, MP2's correlation extrapolated from triple and quadruple zeta (both by PySCF), and Psi4's DLPNO-CCSD(T) less its local MP2 in triple zeta, with its normal cut-offs, but for a tight one on pairs and looser ones on triples. The bases are jun-cc-pV(n+d)Z for H, B to F and Al to Cl, cc-pwCVnZ for the d block, and aug-cc-pwCVnZ less its highest diffuse shell for the heavier p block, with core potentials from Cu on. The d block's outer cores and the heavier p block's d shells are correlated, and other cores are frozen. On 14 small reactions of ours, the local approximation was 0.014 eV (0.6% of their mean size) from canonical CCSD(T) on average, and at most 0.04 eV (3%), and bound every complex a little too weakly.", "water": "With outer waters, a water molecule's chemical potential is the step from (H₂O)₁₂ to (H₂O)₁₃, by the means of about 16 searches of each. Without them, it's that of one molecule in the continuum, at 55.34 mol/L.", "protons": "With outer waters, the proton's chemical potential is calculated, as the step from (H₂O)₁₂ to H⁺(H₂O)₁₂. Without them it isn't calculated: its hydration free energy is −1112.5 kJ/mol, which Tissandier and colleagues derived from measurements (as given by Kelly, Cramer and Truhlar, J. Phys. Chem. B 111, 408).", "properties": "Charges, spins and Wiberg's bond orders are of ωB97M-V's orbitals in SMD, in intrinsic atomic orbitals that are built on the free atoms' Hartree–Fock orbitals. The frontier levels are that calculation's too, where the lowest empty one is often a diffuse state, and the dipole is about the centre of mass.", "tests": "Of 464 species that were searched again with twice the starts, 13 came out over 14 kJ/mol lower with outer waters, which is 2.5 powers of ten in a constant, and 13 as much higher. The largest fall was 25 kJ/mol. Of 925 searches of outer waters on ions that had several, 1 ended over 25 kJ/mol above their middle one, or the lower of two. Such a stray is left out, but wouldn't be noticed in a complex with a ligand, which nearly always has only one. In 189 reactions with no outer waters, ωB97M-V/def2-QZVPPD was 2.9 kJ/mol from the main method on average (4.2% of their free energies' mean size). In 189 reactions with no outer waters, ωB97M-V by Psi4 was 0.9 kJ/mol from the main method on average (1.3% of their free energies' mean size).", "runs": "The runs below include those on rival forms, whose warnings needn't apply to the forms that are used."}, "results": [{"model": "with 12 outer waters", "equation": "[Hg(NO₃)(H₂O)₅]⁺ ⇌ [Hg(NO₃)(OH)(H₂O)₃] + H₂O + H⁺", "known_error": "Against 183 pKa values of complexes and oxoacids that were measured, or follow from measured constants, ωB97M-V's values with 12 outer waters were 1.6 powers of ten off on average (26% of their mean size), with a mean error of −0.3. The other methods' average misses were: PBE0-D3(BJ) 2.2, r²SCAN-D4 2.6, CCSD(T) 2.1 (on 81). Between like-charged cases that differ only in the ion or the ligand, the 1548 changes were off by 55% of their measured mean size, and 90% of the 1221 of a power of ten or more had the right sign. Within one oxidation state, the 563 changes were off by 80% of their measured mean size, and 85% of the 362 of a power of ten or more had the right sign. The check of ωB97M-V, whose marks were 2 powers of ten, 50% and 85%, was missed. For the 50 with this case's charges, the mean error was −0.1, with a standard deviation of 2.5. For the 3 with this ion, the mean error was +0.3. Too few have this ligand to give an error for those.", "scatter": "Independent searches of one solute's outer waters scatter by about 6 kJ/mol, which here is a standard deviation of about 1.4 in the value.", "pKa": {"ωB97M-V": 6.8, "PBE0-D3(BJ)": 4.4, "r²SCAN-D4": 4.1}, "agreement": "The 3 methods agree in sign, and span 2.7, or 40% of ωB97M-V's value. They share the structures and the model of the water, whose errors aren't in that spread."}, {"model": "with no outer waters", "equation": "[Hg(NO₃)(H₂O)₅]⁺ ⇌ [Hg(NO₃)(OH)(H₂O)₂] + 2 H₂O + H⁺", "known_error": "Against 184 pKa values of complexes and oxoacids that were measured, or follow from measured constants, ωB97M-V's values with no outer waters were 3.7 powers of ten off on average (61% of their mean size), with a mean error of −1.6. The other methods' average misses were: PBE0-D3(BJ) 3.7, r²SCAN-D4 3.6, LC-ωPBE-D3(BJ) 3.8, CCSD(T) 4.3 (on 98). Between like-charged cases that differ only in the ion or the ligand, the 1583 changes were off by 91% of their measured mean size, and 87% of the 1256 of a power of ten or more had the right sign. Within one oxidation state, the 564 changes were off by 118% of their measured mean size, and 85% of the 363 of a power of ten or more had the right sign. The check of ωB97M-V, whose marks were 2 powers of ten, 50% and 85%, was missed. For the 50 with this case's charges, the mean error was −2.6, with a standard deviation of 3.1. For the 3 with this ion, the mean error was −1.8. Too few have this ligand to give an error for those.", "pKa": {"ωB97M-V": -2.0, "PBE0-D3(BJ)": -1.7, "r²SCAN-D4": -2.1, "LC-ωPBE-D3(BJ)": -1.5, "CCSD(T)": -5.3}, "agreement": "The 5 methods agree in sign, and span 3.8, or 190% of ωB97M-V's value. They share the structures and the model of the water, whose errors aren't in that spread.", "in_another_continuum": {"ωB97M-V in C-PCM": -4.7}}], "free_energy's_parts_kJ_per_mol": {"ωB97M-V energy in a vacuum": 995.7, "ωB97M-V SMD solvation": 223.9, "the protons' cited hydration": -1112.5, "B3LYP-D4 nuclear motion, with spin and symmetry": -118.7, "total with no outer waters": -11.7, "ωB97M-V change to the model with outer waters": 50.7, "total with 12 outer waters": 39.0}, "species": [{"species": "[Hg(NO₃)(H₂O)₅]⁺", "spin": "singlet", "coordination_number": 6, "shape": "octahedral", "opposite_each_other": ["H₂O and H₂O", "H₂O and H₂O", "H₂O and O of NO₃"], "bonds_to_the_centre": [{"donor": "O of NO₃", "B3LYP-D4_lengths_Å": [2.511], "ωB97M-V_bond_orders": [0.08]}, {"donor": "H₂O", "B3LYP-D4_lengths_Å": [2.352, 2.381, 2.401, 2.41, 2.424], "ωB97M-V_bond_orders": [0.16, 0.13, 0.12, 0.12, 0.12]}], "ωB97M-V_charges_e": {"Hg": 1.52, "NO₃": -0.87, "H₂O, on average": 0.07}, "most_positive_proton": {"on": "O", "ωB97M-V_charge_e": 0.435, "B3LYP-D4_bond_length_Å": 0.972}, "ωB97M-V_levels_eV": {"highest filled": -10.302, "lowest empty": -0.33}, "ωB97M-V_dipole_D": 15.71, "ωB97M-V_SMD_solvation_energy_kJ_per_mol": -407.1, "CCSD_T1_diagnostic": 0.015, "B3LYP-D4_zero_point_energy_kJ_per_mol": 358.2, "symmetry_number": 4, "searched": {"relaxations by the learned potential": 176, "constitutions ranked by DFT": 18, "forms that DFT began to relax": 9}, "other_forms": [{"form": "[Hg(NO₃)(H₂O)₄]⁺", "spin": "singlet", "shape": "octahedral", "donors": {"O of NO₃": 2, "H₂O": 4}, "free_energy_above_it_with_no_outer_waters_kJ_per_mol": {"ωB97M-V": -8.9, "PBE0-D3(BJ)": -7.8, "r²SCAN-D4": -5.4, "LC-ωPBE-D3(BJ)": -12.5}}, {"form": "[Hg(NO₃)(H₂O)₃]⁺", "spin": "singlet", "shape": "trigonal bipyramidal", "donors": {"O of NO₃": 2, "H₂O": 3}, "free_energy_above_it_with_no_outer_waters_kJ_per_mol": {"ωB97M-V": -0.3, "PBE0-D3(BJ)": -2.1, "r²SCAN-D4": 5.5, "LC-ωPBE-D3(BJ)": -9.0}}], "B3LYP-D4_harmonic_wavenumbers_cm⁻¹": "15 25 29 33 43 51 53 62 64 70 77 78 141 144 156 159 165 200 223 246 272 297 403 455 456 474 485 523 542 544 556 576 726 744 824 858 1105 1320 1427 1571 1573 1574 1576 1590 3374 3738 3740 3740 3741 3783 3814 3816 3817 3817", "B3LYP-D4_atoms_Å": "Hg 0.000 0.000 0.000; O -0.787 1.455 -1.889; N -1.960 1.440 -2.361; O -2.396 2.443 -2.941; O -2.670 0.413 -2.245; O -1.913 0.904 1.184; O -1.340 -1.630 -1.040; O 1.937 -0.428 -1.368; O 1.195 1.882 0.836; O 0.919 -1.326 1.778; H 0.660 2.687 0.729; H -1.900 -2.072 -0.380; H 2.254 -1.333 -1.204; H -2.695 0.776 0.621; H 1.048 -0.767 2.564; H 1.674 -0.422 -2.303; H 0.279 -2.003 2.055; H 1.983 2.030 0.286; H -1.938 -1.015 -1.535; H -2.091 0.379 1.982", "forms_compared_with_outer_waters": {"about": "Each is from its own search, and as DFT left it. Their free energies are by ωB97M-V and the learned potential's vibrations, and are unsure by about 10 kJ/mol. ", "forms": [{"form": "[Hg(NO₃)(H₂O)₅]⁺", "spin": "singlet", "shape": "octahedral", "donors": {"O of NO₃": 1, "H₂O": 5}, "free_energy_kJ_per_mol": 0}, {"form": "[Hg(NO₃)(H₂O)₄]⁺", "spin": "singlet", "shape": "trigonal bipyramidal", "donors": {"O of NO₃": 1, "H₂O": 4}, "free_energy_kJ_per_mol": 10}]}, "its_clusters_with_outer_waters": [{"hydrogen_bonds_given_to_the_outer_waters": 10, "hydrogen_bonds_taken_from_them": 6, "ωB97M-V_charge_on_them_e": 0.41, "B3LYP-D4_bonds_to_the_centre_Å": {"O of NO₃": [2.594], "H₂O": [2.264, 2.276, 2.472, 2.473, 2.526]}, "ωB97M-V_chemical_potential_less_that_with_no_outer_waters_kJ_per_mol": -26.4}], "the_first_cluster's_B3LYP-D4_atoms_Å": "Hg 0.000 0.000 0.000; O 1.033 0.890 -3.369; N -0.155 1.247 -3.211; O -0.639 2.167 -3.881; O -0.872 0.648 -2.355; O -1.845 1.406 0.854; O -1.294 -1.848 -0.189; O 1.988 -1.304 -0.682; O 1.302 1.852 0.236; O 0.392 -0.845 2.348; H 0.900 2.618 -0.277; H -2.178 -1.584 0.180; H 2.031 -2.026 -0.004; H -2.063 2.203 0.309; H 0.820 -0.056 2.751; H 1.769 -1.709 -1.555; H -0.487 -0.926 2.793; H 2.190 1.640 -0.169; H -1.420 -2.109 -1.146; H -1.682 1.707 1.781; O -3.562 1.486 -2.413; H -4.126 0.844 -1.921; H -2.673 1.077 -2.461; O -1.356 1.899 3.482; H -1.655 2.698 3.940; H -0.369 1.940 3.458; O 0.191 3.824 -1.125; H -0.791 3.741 -1.066; H 0.397 4.698 -0.762; O 3.561 0.920 -0.826; H 3.162 0.018 -0.784; H 4.319 0.898 -0.223; O 1.316 1.676 2.992; H 1.422 1.899 2.038; H 2.095 2.026 3.449; O 1.837 -2.985 1.431; H 2.650 -3.123 1.940; H 1.344 -2.277 1.910; O -1.437 -2.553 -2.758; H -1.572 -3.507 -2.870; H -0.499 -2.391 -3.022; O 1.191 -1.886 -3.219; H 1.750 -2.274 -3.909; H 1.194 -0.915 -3.380; O -5.179 -0.340 -1.053; H -6.012 0.065 -0.769; H -4.700 -0.551 -0.220; O -3.437 -0.757 1.040; H -2.968 0.111 0.941; H -3.267 -0.983 1.976; O -2.100 -0.767 3.546; H -2.198 -1.157 4.428; H -1.970 0.199 3.694; O -2.511 3.404 -0.855; H -3.012 2.787 -1.458; H -3.133 4.096 -0.585"}, {"species": "[Hg(NO₃)(OH)(H₂O)₂]", "spin": "singlet", "coordination_number": 4, "shape": "distorted seesaw", "opposite_each_other": ["O of NO₃ and OH"], "bonds_to_the_centre": [{"donor": "O of NO₃", "B3LYP-D4_lengths_Å": [2.128], "ωB97M-V_bond_orders": [0.26]}, {"donor": "OH", "B3LYP-D4_lengths_Å": [2.024], "ωB97M-V_bond_orders": [0.49]}, {"donor": "H₂O", "B3LYP-D4_lengths_Å": [2.649, 2.66], "ωB97M-V_bond_orders": [0.04, 0.04]}], "ωB97M-V_charges_e": {"Hg": 1.4, "NO₃": -0.8, "H₂O, on average": 0.03, "OH": -0.64}, "most_positive_proton": {"on": "O", "ωB97M-V_charge_e": 0.422, "B3LYP-D4_bond_length_Å": 0.97}, "ωB97M-V_levels_eV": {"highest filled": -10.611, "lowest empty": 0.131}, "ωB97M-V_dipole_D": 11.79, "ωB97M-V_SMD_solvation_energy_kJ_per_mol": -121.6, "CCSD_T1_diagnostic": 0.0172, "B3LYP-D4_zero_point_energy_kJ_per_mol": 193.7, "symmetry_number": 1, "searched": {"relaxations by the learned potential": 176, "constitutions ranked by DFT": 16, "forms that DFT began to relax": 9}, "other_forms": [{"form": "[Hg(NO₃)(OH)(H₂O)]", "spin": "singlet", "shape": "T-shaped", "donors": {"O of NO₃": 1, "H₂O": 1, "OH": 1}, "free_energy_above_it_with_no_outer_waters_kJ_per_mol": {"ωB97M-V": -4.0, "PBE0-D3(BJ)": -7.8, "r²SCAN-D4": -4.0, "LC-ωPBE-D3(BJ)": -7.7}}, {"form": "[Hg(NO₃)(OH)]", "spin": "singlet", "shape": "linear", "donors": {"O of NO₃": 1, "OH": 1}, "free_energy_above_it_with_no_outer_waters_kJ_per_mol": {"ωB97M-V": -8.7, "PBE0-D3(BJ)": -15.4, "r²SCAN-D4": -7.8, "LC-ωPBE-D3(BJ)": -15.8}}], "B3LYP-D4_harmonic_wavenumbers_cm⁻¹": "16i 35 37 39 49 56 77 91 97 123 137 154 164 283 292 303 336 341 528 733 771 809 931 1030 1313 1530 1570 1573 3760 3761 3766 3838 3840", "B3LYP-D4_atoms_Å": "Hg 0.000 0.000 0.000; O 0.604 -1.386 -1.497; N 1.885 -1.399 -1.765; O 2.635 -0.669 -1.120; O 2.256 -2.152 -2.657; O 0.270 1.767 -1.970; O -0.405 1.102 1.649; O -2.351 -0.612 -1.055; H -0.213 1.425 -2.740; H -0.206 2.577 -1.727; H -1.180 1.641 1.423; H -2.232 -0.697 -2.015; H -2.937 0.154 -0.951", "forms_compared_with_outer_waters": {"about": "Each is from its own search, and as DFT left it. Their free energies are by ωB97M-V and the learned potential's vibrations, and are unsure by about 10 kJ/mol. ", "forms": [{"form": "[Hg(NO₃)(OH)(H₂O)₃]", "spin": "singlet", "shape": "square pyramidal", "donors": {"O of NO₃": 1, "H₂O": 3, "OH": 1}, "free_energy_kJ_per_mol": 0}, {"form": "[Hg(NO₃)(OH)(H₂O)₂]", "spin": "singlet", "shape": "seesaw", "donors": {"O of NO₃": 1, "OH": 1, "H₂O": 2}, "free_energy_kJ_per_mol": 11}]}, "its_clusters_with_outer_waters": [{"its_form_in_this_cluster": {"form": "[Hg(NO₃)(OH)(H₂O)₃]", "spin": "singlet", "shape": "square pyramidal", "donors": {"O of NO₃": 1, "H₂O": 3, "OH": 1}}, "hydrogen_bonds_given_to_the_outer_waters": 7, "hydrogen_bonds_taken_from_them": 6, "ωB97M-V_charge_on_them_e": 0.02, "B3LYP-D4_bonds_to_the_centre_Å": {"O of NO₃": [2.161], "OH": [2.083], "H₂O": [2.626, 2.654, 2.687]}, "ωB97M-V_chemical_potential_less_that_with_no_outer_waters_kJ_per_mol": -0.9}], "the_first_cluster's_B3LYP-D4_atoms_Å": "Hg 0.000 0.000 0.000; O 1.006 -0.698 -1.781; N 2.089 -1.399 -1.582; O 2.417 -1.668 -0.428; O 2.715 -1.751 -2.576; O -0.756 2.332 -0.940; O -0.977 0.346 1.807; O -2.072 -1.333 -1.072; H -1.732 2.250 -1.070; H -0.620 2.805 -0.088; H -0.799 1.287 1.992; H -2.211 -0.906 -1.955; H -2.706 -0.889 -0.462; O 2.042 1.526 0.737; H 2.576 1.614 -0.090; H 2.528 0.930 1.358; O -3.497 0.108 0.822; H -3.985 -0.596 1.312; H -2.630 0.222 1.293; O -0.872 -3.479 0.080; H -1.310 -2.770 -0.450; H -1.065 -4.304 -0.390; O 3.236 1.805 -1.710; H 3.972 2.433 -1.755; H 2.493 2.243 -2.192; O 0.986 2.853 -2.913; H 0.949 3.768 -3.230; H 0.308 2.780 -2.191; O 0.642 -1.085 3.432; H -0.006 -0.546 2.900; H 0.409 -0.926 4.359; O -2.536 0.100 -3.356; H -1.635 0.359 -3.667; H -2.854 0.836 -2.793; O -3.415 1.832 -1.302; H -3.607 1.242 -0.534; H -4.074 2.542 -1.269; O -2.180 -3.223 2.482; H -2.189 -4.088 2.917; H -1.705 -3.369 1.625; O 3.085 -0.198 2.585; H 3.535 0.249 3.318; H 2.229 -0.523 2.967; O -4.605 -2.004 2.195; H -5.174 -2.554 1.636; H -3.761 -2.516 2.288; O 0.072 0.555 -4.172; H 0.378 1.444 -3.883; H 0.480 -0.037 -3.511; O 0.033 3.136 1.576; H 0.261 4.009 1.928; H 0.889 2.690 1.358"}], "run_times": ["a search by a learned potential (OrbMol-v2, with a cheap continuum), with single points and forces by B3LYP-D4 in C-PCM water in PySCF, 2 runs (19 to 20 atoms): 337 to 437 s each on 8 vCPUs (AMD EPYC, Intel Xeon).", "relaxation of the likeliest forms by B3LYP-D4 in C-PCM water, in PySCF, 5 runs (10 to 20 atoms): 99 to 792 s each on 8 vCPUs (AMD EPYC, Intel Xeon).", "a search by a learned potential (OrbMol-v2, with a cheap continuum), with single points by B3LYP-D4 in C-PCM water in PySCF (3 atoms): 18 s on 8 vCPUs (AMD EPYC).", "relaxation of the likeliest forms by B3LYP-D4 in C-PCM water, in PySCF (3 atoms): 17 s on 4 vCPUs (AMD EPYC).", "vibrations by B3LYP-D4 in C-PCM water, in PySCF, 3 runs (3 to 10 atoms): 5 to 182 s each on 4 vCPUs (AMD EPYC).", "def2-TZVPD single points in PySCF, in four functionals in SMD water, and in ωB97M-V also in C-PCM and a vacuum, 10 runs (3 to 20 atoms): 11 to 548 s each on 4 vCPUs (AMD EPYC, Intel Xeon).", "vibrations by B3LYP-D4 in C-PCM water, in PySCF, 5 runs (13 to 20 atoms): 90 to 734 s each on 16 vCPUs (AMD EPYC, Intel Xeon).", "a search of outer waters by a learned potential (OrbMol-v2, with a cheap continuum), 5 runs (43 to 56 atoms): 534 to 1,351 s each on 32 vCPUs (AMD EPYC, Intel Xeon).", "relaxation with outer waters by B3LYP-D4 in C-PCM water, in PySCF, 5 runs (43 to 56 atoms): 626 to 1,611 s each on 16 vCPUs (AMD EPYC, Intel Xeon).", "def2-TZVPD single points in PySCF, in three functionals in SMD water, 4 runs (43 to 53 atoms): 705 to 1,412 s each on 16 vCPUs (AMD EPYC, Intel Xeon).", "def2-TZVPD single points in PySCF, in three functionals in SMD water (56 atoms): 799 s on 32 vCPUs (Intel Xeon).", "vibrations with outer waters by B3LYP-D4 in C-PCM water, in PySCF, 5 runs (52 to 56 atoms): 1,486 to 5,443 s each on 32 vCPUs (AMD EPYC, Intel Xeon).", "a search for forms with more bound waters by a learned potential (OrbMol-v2, with a cheap continuum), with single points by B3LYP-D4 in C-PCM water in PySCF (19 atoms): 101 s on 8 vCPUs (Intel Xeon)."]}